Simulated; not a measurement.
{"step": "CH3N* → CH3* + N*", "face": "NiSi(010)", "about": "Part of a network of reactions for the thermal atomic layer deposition of NiSi on itself. The slab was cut from the crystal at rev-vdW-DF2's lattice (a = 5.156, b = 3.364, c = 5.600 Å), and is 6.7 Å thick, with its lowest 40% of atoms held and Ni and Si outermost. In rev-vdW-DF2 its surface energy is 16% above that of the lowest face that was tried, (111), at chemical potentials midway between those of the film's equilibria with its two neighbouring solids. In rev-vdW-DF2's tests of this slab with Cl, CO and an adatom, a finer k-mesh than the energies' moved an energy of adsorption by up to 0.01 eV (0.9%), a wider cell (where the site was the same) by 0.05 eV (3.9%), and more held layers by 0.03 eV (2.3%), where the percentages are of those energies' mean size. Large adsorbates in the wide cell also shift the top atoms sideways, by up to 0.5 Å, which those tests don't cover. ", "method": "Plane-wave PAW DFT in our DFT code. rev-vdW-DF2 made the structures and vibrations, from starts that learned potentials proposed, and r²SCAN+rVV10, optB88-vdW and RPBE are single points on those structures. optB88-vdW is close kin to rev-vdW-DF2, so their agreement shows little, and RPBE has no dispersion, so it binds large fragments too weakly. A star marks what is adsorbed. Each fragment is alone in its cell on a clean face, where a film that grows is crowded and rough. Energies are electronic, with no zero-point energy unless they say so. The slab is Ni40Si40, with its lowest 32 atoms held, in a cell of 1.16 nm² by 22.5 Å, with a dipole correction. Its k-mesh is 2×2 shifted for structures and 3×3 shifted for energies, which are extrapolated from a Gaussian smearing of 0.2 eV. Each energy had a search for lower electronic states. rev-vdW-DF2's also tested for a magnet, and the other methods have spin only where it found one. Wavenumbers are with the slab held still, so by the reduced mass the stretch of a bond to one of its atoms is too low, by up to about half where that atom is much the lighter. Reactants and products are each at their lowest found, and apart, from runs that aren't among those timed here. Atoms count as bonded within 1.22 times the sum of their covalent radii plus 0.1 Å, and hollows of different stacking aren't told apart.", "search": "The learned potential PET-MAD began 18 scans and 40 guesses with the bonds half made, and refined the lowest, which it also tried at 24 other places. Another learned potential climbed from 32 copies of the lowest tops. DFT tried 3 of the lowest paths, and a lower one may exist. Moves between sites and conformers are taken to be faster than the step. One calculator jumped between all these structures, which is the likely cause of any warning on its trajectory's energy.", "known_errors": ["Against 15 barriers of small molecules on Ru, Rh, Ir and NiAl, derived from measurements (three are those of functionals that match molecular beams, one of them RPBE), the mean absolute error was 0.41 eV (46% of the mean size) in rev-vdW-DF2, 0.50 (55%) in r²SCAN+rVV10, 0.35 (39%) in optB88-vdW and 0.16 (18%) in RPBE. On average rev-vdW-DF2 put the 7 from the gas 0.56 eV (77%) too low, the 5 splittings on the surface 0.29 eV (31%) too low and the 3 recombinations 0.28 eV (22%) too high. In rev-vdW-DF2, 29 differences between them of over 0.2 eV (0.87 on average) were 58% off, and 86% had the right sign. So rev-vdW-DF2 missed our pass mark (0.2 eV and 25%, with differences under 50% off and 85% right in sign). RPBE met it. Trends between faces are barely tested. No measured case had a halogen, a precursor or a large ligand, or was on Mo or a silicide.", "A random 162 steps were searched again on PET-MAD alone, about three times as hard and from another seed. In rev-vdW-DF2 its top was over 0.1 eV lower (about 14% of a typical barrier) in 24, and that much higher in 11. Only 10 of the lower ones were converged saddles that lead to the products, and those were at most 0.5 eV lower.", "As a test of the program alone, VASP made r²SCAN+rVV10 single points on the same structures for 1099 steps of smaller fragments without spin. Its barriers differed from our DFT code's by a mean 0.004 eV (0.6% of their mean size), and by at most 0.03."], "outcome": "The top is a saddle that was converged on DFT's forces, with a negative curvature along its mode. DFT relaxations from its two sides gave the structures before and after it. Those could stop at 0.05 eV/Å, so either may be a shelf and no true minimum.", "top_above_the_reactants_eV": {"rev-vdW-DF2": 1.7, "r²SCAN+rVV10": 1.8, "optB88-vdW": 1.7, "RPBE": 1.79, "range": "0.10 eV, 6% of their mean size (0.10 eV without RPBE)"}, "reaction_energy_eV": {"rev-vdW-DF2": -0.4, "r²SCAN+rVV10": -0.58, "optB88-vdW": -0.43, "RPBE": -0.34, "range": "0.24 eV, 55% of their mean size (0.18 eV without RPBE)", "signs": "agree"}, "rates": {"about": "By transition-state theory, at kT/h over the highest in free energy of the top and the two sides, with no tunnelling, diffusion or count of equivalent paths. Where two fragments meet, a constant is per site, and is to be multiplied by both coverages. The adsorbate's atoms vibrate harmonically on a rigid slab, with imaginary modes and those under 50 cm⁻¹ raised to that, which understates the entropy of what is loosely bound.", "°C": [200, 300, 400], "forward": {"rev-vdW-DF2_zero_point_change_to_the_top_eV": -0.1, "rev-vdW-DF2_prefactor_over_the_top_at_300_°C_per_s": "6.9e+12", "log10_rate_constant_per_s": {"rev-vdW-DF2": [-4.3, -1.2, 0.9], "r²SCAN+rVV10": [-5.3, -2.1, 0.2], "optB88-vdW": [-4.3, -1.2, 0.9], "RPBE": [-5.3, -2.1, 0.2], "range": [1.0, 0.9, 0.7], "range_without_RPBE": [1.0, 0.9, 0.7]}}, "backward": {"rev-vdW-DF2_zero_point_change_to_the_top_eV": -0.02, "rev-vdW-DF2_prefactor_over_the_top_at_300_°C_per_s": "6.6e+12", "log10_rate_constant_per_s": {"rev-vdW-DF2": [-9.4, -5.5, -2.7], "r²SCAN+rVV10": [-12.2, -7.8, -4.7], "optB88-vdW": [-9.6, -5.7, -2.9], "RPBE": [-9.7, -5.7, -2.9], "range": [2.8, 2.3, 2.0], "range_without_RPBE": [2.8, 2.3, 2.0]}}}, "in_rev-vdW-DF2": {"apart": {"CH3N*": "N to 1 Ni and 2 Si", "CH3*": "C to 1 Si", "N*": "N to 2 Ni and 2 Si"}, "along_the_path": {"before": {"eV_against_the_top_on_the_structures_mesh": -1.73, "parting_C1–N5_Å": 1.48, "bonded": "N to 1 Ni and 2 Si"}, "top": {"eV_against_the_top_on_the_structures_mesh": 0.0, "parting_C1–N5_Å": 2.04, "bonded": "C to 1 Ni; N to 2 Ni and 2 Si"}, "after": {"eV_against_the_top_on_the_structures_mesh": -0.98, "parting_C1–N5_Å": 3.18, "bonded": "C to 2 Ni; N to 2 Ni and 2 Si"}}, "at_the_top": {"bonds_to_the_slab_Å": {"C1–Ni(s)": [2.17], "N5–Si(s)": [1.8, 1.83], "N5–Ni(s)": [1.93, 2.23]}, "own_bonds_Å": {"C1–H2": 1.09, "C1–H3": 1.09, "C1–H4": 1.1}, "bader_charge_e": -1.58, "bader_charges_e": {"C1": -0.07, "H2": 0.05, "H3": 0.05, "H4": 0.06, "N5": -1.66}, "work_function_eV": {"clean": 5.01, "with_it": 4.62}, "d_band_centre_of_the_bonded_atoms_when_clean_eV": -2.02, "largest_move_of_a_slab_atom_Å": 0.38, "wavenumbers_cm-1": "436i 135 170 241 306 459 631 706 815 1115 1357 1387 2938 3068 3126", "structure_Å": "C1 0.00 0.00 2.10; H2 -0.41 1.00 2.25; H3 -0.50 -0.78 2.68; H4 1.09 -0.05 2.23; N5 -1.18 -0.53 0.51; Ni(s) 0.68 -0.25 0.06; Ni(s) -1.26 -0.38 -1.71; Si(s) -0.86 -2.26 0.13; Si(s) -2.58 0.53 0.02"}}, "run_times": ["a search for a fragment's poses with the learned potential PET-MAD (85 atoms): 208 s on 16 vCPUs (AMD EPYC).", "a search for a step's saddles with the learned potential PET-MAD (85 atoms): 807 s on 16 vCPUs (AMD EPYC).", "rev-vdW-DF2 search for a saddle and its ends in our DFT code, with the learned potential PET-MAD choosing the steps (85 atoms): 1,339 s on 16 vCPUs (Intel Xeon).", "rev-vdW-DF2 relaxation of a slab in our DFT code (80 atoms): 40 s on 16 vCPUs (Intel Xeon).", "rev-vdW-DF2 single point on a slab in our DFT code, with a search for lower electronic states, 3 runs (80 to 85 atoms): 25 to 288 s each on 16 vCPUs (AMD EPYC, Intel Xeon).", "r²SCAN+rVV10 single point on a slab in our DFT code, with a search for lower electronic states, 2 runs (80 to 85 atoms): 239 to 243 s each on 16 vCPUs (Intel Xeon).", "optB88-vdW single point on a slab in our DFT code, with a search for lower electronic states, 2 runs (80 to 85 atoms): 48 to 92 s each on 16 vCPUs (AMD EPYC, Intel Xeon).", "RPBE single point on a slab in our DFT code, with a search for lower electronic states, 2 runs (80 to 85 atoms): 28 to 166 s each on 16 vCPUs (AMD EPYC, Intel Xeon).", "searches for saddles and their ends with a learned potential, and not DFT (85 atoms): 60 s on one shared H100.", "rev-vdW-DF2 force constants of an adsorbate by finite differences in our DFT code (85 atoms): 444 s on 16 vCPUs (AMD EPYC)."]}